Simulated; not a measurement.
{"material": "amorphous Fe₅₆Nb₂₀B₁₃Ga₁₁", "nominal_atomic_percent": {"B": 13.0, "Fe": 56.0, "Ga": 11.0, "Nb": 20.0}, "how_its_cells_were_made": "The learned potential PET-OMat-S 1.0 cooled 4 melts of about 100 atoms (starting temperature 3100 to 3300 K) at 87 to 90 K/ps, with its pressure corrected to DFT's, to 45% of their starting temperature, and then to 300 K in a few ps. VASP, in r²SCAN at one k-point, with collinear spin from a ferromagnetic start, then relaxed each glass's atoms and volume at 0 K. So fast a quench leaves more disorder than a real glass has, and the composition may really crystallise or unmix.", "cell": "Number 4 of 4. One cell's values scatter about the glass's.", "atoms_in_the_cell": {"B": 13, "Fe": 56, "Ga": 11, "Nb": 20}, "structure": {"method": "A learned potential's quench, relaxed in r²SCAN by VASP.", "cubic_cell_side_angstrom": 10.795, "positions_angstrom": {"B": [[7.34, 6.98, 7.82], [1.1, 9.63, 5.03], [9.11, 6.9, 7.93], [6.59, 6.17, 0.44], [2.85, 10.24, 0.82], [0.64, 5.2, 3.41], [4.33, 5.76, 7.75], [4.84, 6.13, 0.1], [9.41, 9.02, 1.97], [5.22, 10.16, 9.28], [1.94, 1.2, 3.39], [3.75, 3.47, 2.37], [2.93, 6.93, 7.54]], "Fe": [[8.32, 1.62, 3.76], [3.49, 9.33, 9.93], [3.58, 6.81, 9.51], [7.15, 8.69, 6.26], [1.27, 10.48, 6.85], [2.78, 8.63, 5.99], [8.8, 9.16, 10.75], [3.1, 5.13, 1.01], [1.65, 1.06, 1.32], [8.11, 6.81, 9.87], [7.88, 4.84, 4.51], [0.49, 5.05, 1.3], [10.31, 7.86, 9.3], [8.72, 0.13, 7.34], [7.18, 3.39, 2.73], [1.4, 7.08, 2.19], [3.78, 1.05, 2.43], [5.25, 6.76, 1.97], [6.58, 7.31, 3.99], [7.19, 2.03, 7.7], [7.61, 10.56, 1.63], [0.31, 3.79, 7.34], [7.56, 7.99, 1.74], [4.8, 0.07, 0.38], [5.57, 4.28, 0.92], [6.02, 5.77, 9.15], [8.57, 6.88, 5.82], [10.73, 9.05, 3.51], [2.71, 5.22, 3.37], [6.2, 10.53, 7.6], [4.09, 4.12, 5.88], [3.84, 7.48, 3.66], [3.36, 7.97, 0.99], [9.9, 0.27, 5.19], [8.36, 2.08, 1.08], [1.72, 4.43, 5.39], [6.56, 3.24, 5.58], [8.06, 8.88, 8.44], [3.22, 2.62, 4.33], [1.37, 6.58, 10.4], [5.98, 1.87, 1.35], [4.92, 1.61, 6.35], [5.39, 3.71, 7.78], [4.04, 4.38, 9.65], [2.52, 4.79, 7.8], [2.78, 0.36, 5.19], [6.63, 3.12, 9.83], [9.87, 7.08, 0.77], [10.22, 5.36, 9.41], [9.01, 2.56, 6.06], [7.44, 5.71, 2.27], [10.33, 10.18, 8.88], [1.59, 3.18, 2.59], [3.53, 6.37, 5.72], [4.86, 1.55, 9.06], [10.77, 2.79, 0.68]], "Ga": [[10.04, 0.57, 0.09], [1.47, 3.79, 9.81], [3.65, 10.56, 7.59], [0.74, 2.17, 5.04], [5.37, 9.32, 2.41], [7.14, 0.58, 5.56], [3.58, 2.45, 0.34], [5.59, 1.75, 3.83], [0.02, 1.43, 7.49], [10.1, 4.92, 5.38], [9.68, 3.71, 2.82]], "Nb": [[5.03, 8.1, 7.78], [4.9, 9.7, 5.13], [1.82, 0.7, 9.61], [10.44, 0.66, 2.72], [1.16, 7.13, 4.71], [7.31, 0.41, 9.9], [0.55, 6.35, 7.31], [9.38, 2.62, 9.23], [8.17, 4.68, 7.69], [9.5, 6.7, 3.3], [6.0, 8.35, 10.52], [0.78, 9.19, 0.63], [10.16, 8.75, 6.48], [8.42, 4.57, 0.32], [1.77, 8.64, 8.49], [8.21, 9.43, 3.98], [2.43, 9.63, 3.08], [6.1, 5.96, 6.18], [5.2, 4.78, 3.63], [2.66, 2.36, 7.31]]}}, "density": {"method": "The volume that VASP's r²SCAN gave after the learned potential's quench.", "known_error": "Against 31 measured amorphous metals it was 3% high on average, and its root-mean-square error in a change was 9%.", "g_per_cm3": 7.78}}